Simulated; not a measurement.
{"formula": "Sc2GeSe", "space_group": "Pmmn", "property": "Bader charges", "method": {"name": "r²SCAN, with Bader's analysis of the density", "program": "our DFT code", "known_error": "In our tests on over 100 crystals, our DFT code's and VASP's mean charges of an element differed by 0.01 e in the median, and by about 0.3 e at most, in perchlorates, where our DFT code's match a calculation with all the electrons."}, "notes": ["A Bader charge is not an oxidation state: in a salt it's usually smaller, and in an alloy it also counts how the atoms share the space.", "Our own script averages the atoms' charges, and gives any maximum of the density on a bond between two like atoms of a non-metal or metalloid to those atoms.", "Electrons between the atoms, as in an electride, count as an atom's unless the density has a maximum there."], "caution": "The crystal's structure or ground state is in some doubt; see the notes after the results.", "structure": {"origin_choice": 2, "cell": {"a": 3.866, "b": 5.493, "c": 7.861}, "sites": [["Sc", "2a", 0.25, 0.25, 0.1189], ["Sc", "2a", 0.25, 0.25, 0.6398], ["Ge", "2b", 0.25, 0.75, 0.1255], ["Se", "2b", 0.25, 0.75, 0.619]], "relaxed_in": "r²SCAN", "starting_structure": "a calculated one from the Alexandria database"}, "values": {"mean_charges_e": {"Sc": 1.62, "Ge": -1.83, "Se": -1.41}, "mean_basin_volumes_Å3": {"Sc": 11.5, "Ge": 30.8, "Se": 29.7}}, "ground_state": {"method": "r²SCAN", "program": "our DFT code", "energy_above_hull_meV_per_atom": 8, "magnetic_order": "none"}, "notes_on_the_results": {"notes": ["The remaining notes are on the crystal's structure and ground state.", "Another structure of this formula, one from Alexandria in space group R-3m, lies 7 meV per atom below the crystal."]}, "run_times": {"this_property": ["Our DFT code, r²SCAN single point with Bader charges (8 atoms, 560 k-points): 24 s on 4 vCPUs (AMD EPYC)."]}}